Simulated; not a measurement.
{"property": "capture of carriers at a defect's level", "host": "monoclinic HfO₂", "formula": "HfO2", "space_group": "P2_1/c", "defect": "Y on a site of Hf next to an interstitial Li", "symbol": "Y_Hf–Li_i", "level": "(0/-1)", "series": ["Capture at the levels of Y_Hf–Li_i in monoclinic HfO₂", "Capture at the (0/-1) level of Y_Hf in monoclinic HfO₂, alone and with a neighbouring defect", "Capture at the (0/-1) level of Li_i in monoclinic HfO₂, alone and with a neighbouring defect"], "method": "Every value is calculated by DFT, and not measured, in our plane-wave PAW DFT code. Each is under its method's name: the screened hybrid HSE06; DD-r²SCAN, which is r²SCAN with a share of 1/ε∞ = 0.22 of unscreened exact exchange; the middle-range hybrid HISS; or plain r²SCAN, whose gap is too narrow. The cell has 144 sites, on r²SCAN's lattice, with one mean-value k-point and smooth cutoffs centred on 510 eV (HSE06 and HISS) and 540 eV (DD-r²SCAN and r²SCAN). Each charge's start came from a search of many sites, shapes and spins in r²SCAN and HSE06, on an earlier build. HSE06 relaxed those starts. To find two states that a downhill path joins, one charge's structure is then given the other charge and relaxed. Each method relaxed both states at those spins, and followed each along the line through the minima, with closed shells kept unpolarised. Lower electronic states were searched for at both minima's structures, and not at the other points. The points take a looser SCF tolerance than the default, which moved a test's energy by under 0.2 meV. Where the carrier leaves its orbital on the defect, the difference of the two curves is extended as a straight line. Levels have Kumagai and Oba's correction (Phys. Rev. B 89, 195205), and count from that method's own band edges. The ions beyond the cell are added, as a second vibration that a point charge displaces, to the relaxation energies, Huang–Rhys factors, light, barriers and cross-sections. Cross-sections follow Alkauskas, Yan and Van de Walle (Phys. Rev. B 90, 075202), on each method's anharmonic curves. All take HSE06's electron–phonon coupling with the bands within 26 meV of the edge, uncorrected for the cell's charge, and a point charge's Sommerfeld factor at HSE06's harmonic mean mass. That analysis is by our own code. There is no spin–orbit coupling, dispersion term, vibrational entropy or narrowing of the gap by vibrations.", "lab_check": {"result": "This kind missed most of the marks that were set before it was compared with measurements. Only its levels passed. The figures are HSE06's, mostly for Si, Ge and GaN, and no gate oxide or silicon nitride was checked.", "levels": "Passed in HSE06 and DD-r²SCAN, and missed in the other two. 55 of 57 were found, and missed by 0.13 eV on average (10% of the gap), and by up to 0.67. DD-r²SCAN's missed by 0.13, HISS's by 0.18 and r²SCAN's by 0.28. Differences within a host missed by 0.14 eV, which is 90% of their mean size, though those over 0.2 eV had the right sign in 93% of pairs. The only three in oxides (Ga₂O₃ and ZnO) were all about 0.4 eV too shallow (34 to 71% of their depth). HSE06's gaps of GaN and AlN are 8% too narrow, and the other hybrids' 5 to 16% too wide. Oxides' gaps may be further off.", "relaxation_energies": "Missed. 20 were too large by 0.17 eV on average (53% of the measured mean), as an offset and not a factor, and the other hybrids' were larger still. In GaN about 0.07 eV of that comes from how the measured ones are defined. Changes within a host were good to 28%, and those over 0.1 eV had the right sign in 96% of pairs. Ten phonon energies were 37% too low, largely as they leave out the ions beyond the cell.", "light": "Missed. All 16 energies were too low, by 0.45 eV on average (17%; DD-r²SCAN's missed by 12% and HISS's by 11%) and by up to 1.3 in ZnO, though changes over 0.2 eV within a host all had the right sign. Ten widths in GaN were within 11% on average, but their order was unreliable.", "cross_sections": "Missed badly. 30 of 44 got a value. The 16 that release under three times their relaxation energy were off by a median factor of 10, and by up to 10⁵. The other 14 were off by a median factor of about 6,000, and by up to 10¹⁰ or more, nearly all too low, as were all 7 at attractive centres.", "barriers": "Missed. The cross-sections' own had a value for only 11, which missed by 0.02 eV on average, or as much as their size. Of the 16 classical barriers on the curves, 8 were under 0.1 eV, and the rest were 0.12 to 2.3 eV. So a high barrier or a small cross-section here doesn't show that the real capture is slow."}, "known_error": "A random sample, of 69 levels of 25 defects, was repeated in HSE06 in a cell about twice as large, at one k-point. In gaps over 2 eV the levels moved by 0.3% of the gap on average, the relaxation energies by 1.5% of their mean and the barriers by 5% of theirs. In narrower gaps those were 1.3%, 7% and 27%, the last mostly in a few cases. Cross-sections typically moved under twofold, but at worst by over 10⁵ (in Ge). By the later, fuller set of those repeats, about one in nine distances between the minima, and one in seven Huang–Rhys factors, moved by 10% or more. Searching 26 crossings in all coordinates changed their barriers by about 20% of their mean, and lowered 5 by over 0.1 eV. In a small cell, VASP's HSE06 repeated 172 sums of the two relaxation energies to 0.3% of their mean in the wider gaps, and to 0.5% in the narrower. In one more it ended in another electronic state, and was 55% higher. A barrier that rests on an extended curve is rough. Searching 61 defects again, with three times the random moves, found a lower state at 7 of their 183 stable charges (4%).", "definitions": "Q is the mass-weighted distance along the straight line from the higher charge's minimum (x = 0) to the lower's (x = 1). A charge's relaxation energy is its energy at the other's structure above its own minimum. Its phonon energy is from the cell's curvature along Q about that minimum, and its Huang–Rhys factor counts the phonons in its relaxation. A barrier on the curves is the least classical energy at which the two states meet, with the carrier at its band's edge. Tunnelling or a crossing off the line can make a real activation energy far lower, and a repulsive centre's field adds to it. Marcus's is (released − λ)²/4λ, for the mean relaxation energy λ, where the two are within twofold. A capture is inverted if it releases more than the final charge's relaxation energy. Light's energies are vertical ones, between the level and that band's edge. They're given where they lie in the gap and both charges keep the carrier on the defect, and don't show that it glows. A width is at half height, for a Gaussian. It takes one vibration along the line for all those in the cell, and so is narrower than they would give wherever soft and stiff ones both take part. A cross-section is for direct capture by many phonons alone, into one final structure, and is the coefficient over √(3kT/m), with the density-of-states mass. It leaves out capture through excited or hydrogen-like states, other vibrations, Auger capture and light, so a real one can be far larger. The carrier is taken to be in its band, though many oxides trap holes by themselves. A host's atom between the sites, with an empty site beside it, has sometimes just swung aside by about 1 Å, with its bonds whole. A small v is a vacancy.", "notes_with_values_in_HSE06_unless_they_name_another_method": ["In this host HSE06 traps a hole with no defect, about 0.11 eV from its band's edge. So a defect binds one only by as much as its level is deeper than that.", "Some of these results are doubtful; see the notes after them."], "band_gap_eV": {"HSE06": 5.72, "DD-r²SCAN": 6.58, "HISS": 6.58, "r²SCAN": 4.59}, "level_above_valence_band_eV": {"HSE06": 5.61, "DD-r²SCAN": 6.12, "HISS": 6.37, "r²SCAN": 4.73}, "distance_between_the_minima_u½Å": {"HSE06": 2.26, "DD-r²SCAN": 2.4, "HISS": 2.39, "r²SCAN": 2.05}, "longest_move_of_an_atom_Å": {"HSE06": 0.18, "DD-r²SCAN": 0.19, "HISS": 0.19, "r²SCAN": 0.17}, "part_of_each_relaxation_energy_from_ions_beyond_the_cell_eV": 0.28, "states": [{"charge": 0, "net_spin_μB": 0, "structure_in_HSE06": "One Li lies between the sites, with 5 O at 1.80 to 2.17 Å and 3 Hf at 2.43 to 2.83 Å. One Y lies on a 7-fold site of Hf, with 7 O at 2.15 to 2.32 Å. Those two atoms are 2.95 Å apart.", "relaxation_energy_eV": {"HSE06": 1.03, "DD-r²SCAN": 1.13, "HISS": 1.15, "r²SCAN": 0.89}, "phonon_energy_meV": {"HSE06": 35, "DD-r²SCAN": 35, "HISS": 35, "r²SCAN": 34}, "Huang_Rhys_factor": {"HSE06": 25.0, "DD-r²SCAN": 28.0, "HISS": 28.0, "r²SCAN": 21.0}}, {"charge": -1, "net_spin_μB": 1, "structure_in_HSE06": "One Li lies between the sites, with 5 O at 1.83 to 2.11 Å and 2 Hf at 2.44 to 2.59 Å. One Y lies on a 7-fold site of Hf, with 7 O at 2.15 to 2.33 Å. Those two atoms are 2.95 Å apart.", "relaxation_is_a_rough_one_from_an_extended_curve_in": "HSE06, DD-r²SCAN, HISS and r²SCAN", "relaxation_energy_eV": {"HSE06": 0.81, "DD-r²SCAN": 0.94, "HISS": 0.95, "r²SCAN": 0.5}, "phonon_energy_meV": {"HSE06": 31, "DD-r²SCAN": 32, "HISS": 33, "r²SCAN": 27}, "Huang_Rhys_factor": {"HSE06": 20.0, "DD-r²SCAN": 24.0, "HISS": 24.0, "r²SCAN": 12.0}}], "electron_capture": {"reaction": "Y_Hf–Li_i(0) + e⁻ → Y_Hf–Li_i(-1)", "centre": "neutral", "energy_released_eV": {"HSE06": 0.11, "DD-r²SCAN": 0.46, "HISS": 0.2, "r²SCAN": -0.15}, "barrier_rests_on_an_extended_curve_in": "HSE06, DD-r²SCAN, HISS and r²SCAN", "barrier_on_the_curves_eV": {"DD-r²SCAN": 0.06}, "Marcus's_barrier_eV": {"HSE06": 0.18, "DD-r²SCAN": 0.08, "HISS": 0.17, "r²SCAN": 0.26}, "absorbed_light_that_frees_the_carrier_eV": {"HSE06": 1.14, "DD-r²SCAN": 1.6, "HISS": 1.35, "r²SCAN": 0.74}, "direct_multiphonon_cross_section_at_300_K_cm²": {"HSE06": 2.7e-16, "DD-r²SCAN": 1.4e-14, "HISS": 3.6e-16, "r²SCAN": 1.2e-17}, "its_range_among_the_hybrids_in_decades": 1.7, "in_HSE06": {"coupling_eV_per_u½Å": 0.099, "coupling_taken_at": "Y_Hf–Li_i(-1)", "Sommerfeld_factor_at_300_K": 1.0, "coefficient_at_300_K_cm³_per_s": 2.6e-09, "cross_section_cm²": {"150 K": 2.2e-17, "450 K": 9.2e-16}, "its_activation_energy_near_300_K_eV": 0.09}}, "hole_capture": {"reaction": "Y_Hf–Li_i(-1) + h⁺ → Y_Hf–Li_i(0)", "centre": "attractive", "energy_released_eV": {"HSE06": 5.61, "DD-r²SCAN": 6.12, "HISS": 6.37, "r²SCAN": 4.73}, "barrier_on_the_curves_eV": {"HSE06": "over 2.5", "DD-r²SCAN": "over 2.5", "HISS": "over 2.5", "r²SCAN": "over 2.5"}, "Marcus's_barrier_eV": {"HSE06": "over 2.5", "DD-r²SCAN": "over 2.5", "HISS": "over 2.5", "r²SCAN": "over 2.5"}, "emitted_light_eV": {"HSE06": 4.58, "DD-r²SCAN": 4.98, "HISS": 5.22, "r²SCAN": 3.85}, "its_width_at_0_K_eV": {"HSE06": 0.54, "DD-r²SCAN": 0.56, "HISS": 0.57, "r²SCAN": 0.53}, "doubts_on_the_cross_section": "In HSE06 the capture releases over three times its relaxation energy, where one vibration gives far too little, and other routes usually take over. An attractive centre often captures much faster through its hydrogen-like states.", "direct_multiphonon_cross_section_at_300_K_cm²": {"HSE06": "under 1e-24", "DD-r²SCAN": "under 1e-24", "HISS": "under 1e-24", "r²SCAN": "under 1e-24"}, "in_HSE06": {"coupling_eV_per_u½Å": 0.017, "coupling_taken_at": "Y_Hf–Li_i(-1)", "Sommerfeld_factor_at_300_K": 15.0}}, "agreement_between_methods": {"the_level_lies": {"in the gap's upper half": "HSE06, DD-r²SCAN and HISS", "outside the gap": "r²SCAN"}, "the_lower_barrier_on_the_curves_is": {"the electron's": "HSE06, DD-r²SCAN, HISS and r²SCAN"}, "the_electron's_capture_is": {"not inverted": "HSE06, DD-r²SCAN, HISS and r²SCAN"}, "the_hole's_capture_is": {"inverted": "HSE06, DD-r²SCAN, HISS and r²SCAN"}, "range_of_λ_among_the_hybrids_as_percent_of_its_mean": 13}, "atoms_in_HSE06": {"orbital_that_takes_the_carrier": "By Löwdin's projections at x = 0.5 and one k-point, which can make like atoms differ, it has 29% on Hf1 (mostly d), 16% on Hf4 (mostly d), 10% on Hf5 (mostly d) and 6% on Hf6 (mostly d), and 27% on the half of the atoms that is furthest from the defect.", "bonds_and_near_distances_that_change_most_Å_from_0_to_-1": ["Hf1–Hf4 3.36 → 3.21", "O6–Li1 2.175 → 2.039", "Hf6–O11 2.239 → 2.111", "O5–Li1 2.164 → 2.080", "O5–Hf1 2.134 → 2.214", "O3–Hf1 2.193 → 2.273", "Hf3–Li1 2.832 → 2.890"], "columns": "atom | place at x = 0, in Å from the defect's middle | move to x = 1, in Å | moments at x = 0 and 1, in μB | Bader charges likewise", "nearest_atoms": ["Li1 | 0.41 -1.35 0.41 | 0.05 0.04 0.09 | 0.00 0.01 | 0.87 0.87", "Y1 | -0.41 1.35 -0.41 | 0.01 -0.01 0.00 | 0.00 0.01 | 2.26 2.25", "O1 | 1.35 -2.80 -0.14 | -0.01 0.01 0.01 | 0.00 0.00 | -1.42 -1.42", "O2 | 0.81 -0.37 -1.09 | 0.00 -0.01 -0.01 | 0.00 0.00 | -1.42 -1.41", "O3 | -1.38 -2.28 0.80 | -0.02 0.00 -0.01 | 0.00 0.01 | -1.44 -1.44", "O4 | 1.43 2.41 -0.08 | 0.01 -0.01 -0.02 | 0.00 0.00 | -1.37 -1.37", "O5 | 0.85 -1.93 2.45 | 0.01 0.01 0.00 | 0.00 0.00 | -1.39 -1.40", "O6 | 0.39 0.51 1.53 | 0.08 -0.04 -0.06 | 0.00 0.04 | -1.40 -1.41", "O7 | -1.12 2.86 -1.90 | 0.00 0.00 0.00 | 0.00 0.00 | -1.41 -1.42", "O8 | -1.56 2.93 0.83 | 0.02 0.01 -0.01 | 0.00 0.01 | -1.41 -1.41", "O9 | -2.06 0.15 0.68 | -0.02 0.00 -0.03 | 0.00 0.02 | -1.42 -1.43", "O10 | -1.56 0.21 -2.08 | 0.00 0.00 -0.01 | 0.00 0.00 | -1.42 -1.42", "Hf1 | -0.95 -0.80 2.35 | -0.04 0.09 0.03 | 0.00 0.31 | 2.72 2.47", "Hf2 | 2.63 -1.30 -0.92 | 0.00 0.00 0.00 | 0.00 0.00 | 2.74 2.74", "Hf3 | -0.40 -3.94 -0.42 | -0.01 0.01 0.01 | 0.00 0.00 | 2.75 2.75", "Hf4 | -3.07 1.75 1.78 | 0.07 -0.03 0.03 | 0.00 0.18 | 2.77 2.65", "O11 | -2.45 0.31 3.28 | -0.17 -0.04 0.07 | 0.00 0.06 | -1.40 -1.45", "Hf5 | -1.29 1.34 4.88 | -0.01 0.00 -0.04 | 0.00 0.12 | 2.77 2.70", "Hf6 | -3.51 -1.29 4.43 | 0.00 -0.01 0.01 | 0.00 0.04 | 2.77 2.75"]}, "curves_in_HSE06": {"columns": "x | Q in u½Å | the cell's energy in eV above its own minimum, of Y_Hf–Li_i(0) | of Y_Hf–Li_i(-1). Brackets mark a point that the curve leaves out, as one charge's electrons are changing their state there or before it, and a dash one that wasn't obtained.", "points": ["-1.92 | -4.35 | 2.597 | (2.734)", "-1.40 | -3.17 | 1.396 | (1.566)", "-0.91 | -2.06 | 0.596 | (0.792)", "-0.44 | -0.99 | 0.138 | (0.355)", "0.00 | 0.00 | 0.000 | (0.226)", "0.25 | 0.57 | 0.046 | (0.219)", "0.50 | 1.13 | 0.185 | 0.126", "0.75 | 1.70 | 0.419 | 0.035", "1.00 | 2.26 | 0.748 | 0.000", "1.51 | 3.42 | 1.724 | 0.172", "1.94 | 4.40 | 2.870 | 0.616", "2.40 | 5.43 | 4.392 | 1.410", "2.87 | 6.49 | 6.311 | 2.607"]}, "host_crystal": {"primitive_cell_Å": ["5.1136 0.0000 -0.0068", "0.0000 5.1816 0.0000", "-0.8647 0.0000 5.2237"], "supercell_matrix": [[-1, 2, -1], [1, 2, 1], [2, -1, -1]], "nearest_image_Å": 12.4, "means_over_directions_in_r²SCAN": {"optical_permittivity": 4.55, "static_permittivity": 17.6, "mean_longitudinal_optical_phonon_meV": 83}, "masses_of_one_band_and_valley_in_HSE06": {"electron": {"density_of_states": 1.6, "harmonic_mean": 1.3}, "hole": {"density_of_states": 3.1, "harmonic_mean": 2.7}}}, "notes_on_the_results": {"notes_with_values_in_HSE06_unless_they_name_another_method": ["Y_Hf–Li_i(-1) is never the lowest charge (a negative U), by at least 0.00 eV: 0 and -2 are equal at 5.62 eV from the valence band's edge.", "In HSE06 and r²SCAN part of the carrier's orbital lies far from the defect's middle, so its values may depend on the cell's size.", "In r²SCAN the level lies outside the gap, so one of the two charges would give up its carrier to a band."]}, "run_times": ["HSE06 relaxation and search for lower electronic states in our DFT code, 3 runs (145 atoms): 29 to 40 s each on one H100.", "HSE06 in our DFT code: both charges' relaxations, the points of both curves, and the searches for lower electronic states (145 atoms): 232 s on one H100.", "HSE06 relaxation of the perfect supercell, and band edges in the primitive cell, in our DFT code (144 atoms): 19 s on one H200.", "HSE06 electron–phonon couplings with the band edges in our DFT code (145 atoms): 109 s on one H100.", "DD-r²SCAN in our DFT code: both charges' relaxations, the points of both curves, and the searches for lower electronic states (145 atoms): 285 s on one H100.", "DD-r²SCAN relaxation of the perfect supercell, and band edges in the primitive cell, in our DFT code (144 atoms): 17 s on one H200.", "HISS in our DFT code: both charges' relaxations, the points of both curves, and the searches for lower electronic states (145 atoms): 301 s on one H100.", "HISS relaxation of the perfect supercell, and band edges in the primitive cell, in our DFT code (144 atoms): 49 s on one H200.", "r²SCAN in our DFT code: both charges' relaxations, the points of both curves, and the searches for lower electronic states (145 atoms): 1,335 s on 32 vCPUs (AMD EPYC 9755).", "r²SCAN relaxation of the perfect supercell, and band edges in the primitive cell, in our DFT code (144 atoms): 20 s on 32 vCPUs (AMD EPYC)."]}